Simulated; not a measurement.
{"formula": "LaBi2Cu2O4Se2", "space_group": "I4/mmm", "property": "optical response and colour of a metal", "method": {"name": "r²SCAN+rVV10", "program": "dft", "known_error": "In our tests on 21 metals, its reflectance near 633 nm missed the measured one by 4 percentage points in the median, but by 19 to 28 in copper, TiN and AuAl₂, and in an earlier test by 38 in VN."}, "notes": ["The spectrum is that of independent particles, without local fields or spin–orbit coupling. The free electrons' damping isn't calculated, but taken as 0.1 eV. The transitions between bands are smeared by 0.1 eV, and their lifetimes, which would smooth peaks and dips, are left out.", "A reflectance is a flat surface's at normal incidence, and the colour is that of its mirror reflection in daylight. They and ε are means over polarisations. The film is free-standing and has that mean ε, and the sunlight is AM1.5G. The sphere is far smaller than the wavelength, and a value for a range is a mean over photon energy.", "Local fields would change ε most for light polarised perpendicular to its layers. r²SCAN+rVV10 misplaces the f levels of La, so the transitions from or to them are unreliable.", "The lowest plasmon is taken as the first energy at which ε₁ rises through zero with an ε₂ under 2, or under 5 if that zero is sharp. The strongest peak of energy loss can lie far higher."], "values": {"unscreened_plasma_energy_of_free_electrons_eV": 1.82, "least_unscreened_plasma_energy_over_polarisations_eV": 0.23, "polarisation_of_plasmon_and_onset": "across c", "lowest_plasmon_eV": 1.06, "interband_onset_eV": null, "width_of_clear_window_above_plasmon_eV": 0.79, "reflectance_percent": {"450 nm": 23, "550 nm": 25, "633 nm": 24, "650 nm": 23}, "permittivity_at_633_nm": {"ε1": 7.9, "ε2": 2.1}, "interband_ε2": {"0.5 eV": 21, "0.75 eV": 1.0, "1 eV": 0.32, "1.25 eV": 0.45, "1.5 eV": 0.59, "2 eV": 2.3, "3 eV": 3.0, "5 eV": 6.4}, "colour_CIELAB": {"L*": 57, "a*": -1, "b*": 2, "C*": 3}, "sunlight_absorbed_by_an_opaque_piece_percent": 72, "daylight_through_a_10_nm_film_percent": 66, "width_of_hyperbolic_range_eV": 0.43, "absorption_of_a_small_sphere_in_water_um2_per_um3": {"400 to 700 nm": 5.9, "700 to 1350 nm": 4.3}, "mean_interband_ε2_from_800_to_2500_nm": 3.0}, "structure": {"cell": {"a": 3.931, "c": 24.76}, "sites": [["La", "2a", 0, 0, 0], ["Bi", "4e", 0, 0, 0.3951], ["Cu", "4d", 0, 0.5, 0.25], ["O", "8g", 0, 0.5, 0.0614], ["Se", "4e", 0, 0, 0.1909]], "relaxed_in": "r²SCAN+rVV10", "starting_structure": "a calculated one from the Alexandria database"}, "ground_state": {"method": "r²SCAN+rVV10", "program": "dft", "energy_above_hull_meV_per_atom": 0, "magnetic_order": "none"}, "notes_on_the_results": {"notes": ["The free electrons' plasma energy is 1.82 eV (2.2 across c and 0.2 along c). The plasmon is given for light polarised across c, where the crystal conducts best. With the transitions between bands, the lowest plasmon lies at 1.06 eV, where that polarisation's ε₁ rises through zero and ε₂, with the free electrons' part, is 0.41. By axis, the lowest plasmons are: 1.06 eV across c and none under 8 eV along c.", "Up to 8 eV, the mean ε₂ of the transitions between bands has local peaks of 21 at 0.5 eV, 3.8 at 2.3 eV and 8.2 at 6.4 eV. For light polarised across c, the ε₂ of the transitions between bands is already over 1 at 0.3 eV, the lowest energy that is looked at, so no onset is given. But it falls under 1 higher up. Counting only energies below 5 eV, it stays there longest from 0.76 eV, and that stretch ends at 1.85 eV. It stays under 1 from the plasmon up to 1.85 eV, which is a clear window of 0.79 eV.", "At 633 nm, depending on the polarisation, it reflects 25% across c and 21% along c, a contrast of 4 points.", "Between 0.5 and 5 eV, a small sphere of it in water absorbs with its most prominent peak at 0.91 eV, where its cross-section for each volume is 99 μm² per μm³ and ε is −3.6 + 0.65i for the polarisation that absorbs most. The sphere's plasmon needs ε₁ near −3.5 and a small ε₂.", "From 0.60 eV to 1.03 eV the crystal is hyperbolic: ε₁ is negative for one polarisation and positive for another, and in both larger in size than ε₂. The loss matters least at 0.80 eV, where ε is −8.6 + 1.2i across c and 8.2 + 0.75i along c. Its lower end is set by the negative ε₁, and just beyond it ε is −24 + 24i across c. Its upper end is set by the negative ε₁, and just beyond it ε is −0.32 + 0.44i across c.", "The remaining notes are on the crystal's structure and ground state.", "The ground state's Fermi level lies about 0.4 eV below a gap of about 0.4 eV, with 1 hole between them for every 11 atoms."]}, "run_times": {"this_property": ["r²SCAN+rVV10 single point with independent-particle optics (11 atoms, 324 k-points, 162-point k-mesh for the optics, 137 bands, k·p interpolation between the k-points): 81 s on 4 vCPUs (AMD EPYC)."]}}